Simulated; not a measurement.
{"formula": "Zr6FeIn2", "space_group": "P-62m", "property": "relaxed structure and formation energy", "method": {"name": "r²SCAN", "program": "dft", "known_error": "On magnetic metals in our tests, it missed measured formation enthalpies by 0.08 eV per atom and volumes by 2% on average. Its competing phases and elements may have used any of our builds. Put on one zero, their energies agreed within 0.13 meV per atom in nine of ten, but about one magnetic run in fifty ended in another state."}, "notes": ["A learned potential took the relaxation's first steps, and DFT finished it. No distortion of lower symmetry was looked for, except any that an order of spins or orbitals brings, so the crystal may be unstable against one.", "The hull is built from a list of measured and predicted phases of these elements, in the same method. Most of those were relaxed by a learned potential and then loosely by DFT, which in a few left the potential's cell as it was.", "In our tests the cohesive energies of 22 transition metals missed by 0.4 eV per atom on average, and a compound carries its elements' errors in proportion.", "The states at the Fermi level are averaged over about 0.1 eV.", "A label such as Zr1 counts that element's sites, in the structure's order.", "Our list of phases has no other structure of this formula, so none was compared.", "r²SCAN puts the magnetic metals Cr, Fe and Co too low in energy beside many of their compounds, so one that has been made can seem unstable, most of all where that element is among its competing phases. In our tests, the formation energies of CoSb, Co₂P, Zr₂Co, HfCo₂, FeGe, FeSi and Cr₃Si lay about 0.1 to 0.2 eV per atom above measured ones, but those of Pt's alloys with Cr or Fe (CrPt₃, FePt, FePt₃ and Fe₃Pt) lay about as far below.", "r²SCAN can give a metal moments that are too large, or that the real one lacks, and can choose the wrong order."], "values": {"formation_energy_eV_per_atom": -0.237, "energy_above_hull_meV_per_atom": 53, "cohesive_energy_eV_per_atom": 5.08, "band_gap_eV": 0.0, "states_at_fermi_level_per_eV_per_atom": 0.78, "unenhanced_sommerfeld_coefficient_mJ_per_K2_per_mol_of_atoms": 1.84, "density_g_per_cm3": 7.08, "volume_Å3_per_atom": 21.7, "magnetic_order": "antiferromagnetic", "kind_of_order_is_decided_in_this_method": true, "net_moment_μB_per_formula_unit": 0.0, "dimensions_of_bonding": 3, "is_polar": false, "nearest_neighbours_Å": {"Zr–Fe": 2.61, "Zr–In": 3.05}, "neighbours": {"Zr1": "4 In at 3.05 Å, 1 Fe at 3.14 Å and 8 Zr (4 at 3.23, 2 at 3.40 and 2 at 3.48 Å)", "Zr2": "2 Fe at 2.61 Å (81° apart), 2 In at 3.15 Å and 10 Zr at 3.23 to 3.48 Å", "Fe": "9 Zr (6 at 2.61 and 3 at 3.14 Å)", "In": "9 Zr (6 at 3.05 and 3 at 3.15 Å) and 2 In at 3.40 Å"}, "shortest_distances_of_other_pairs_Å": {"Fe–Fe": 3.4}, "lowest_mixture_of_other_formulas": [{"formula": "Zr3In", "space_group": "Pm-3m", "share_of_atoms": 0.722, "formation_energy_eV_per_atom": -0.298, "structure_is_from": "the Materials Project"}, {"formula": "ZrFe2", "space_group": "Fd-3m", "share_of_atoms": 0.167, "formation_energy_eV_per_atom": -0.199, "structure_is_from": "the Materials Project"}, {"formula": "Zr5In3", "space_group": "I4/mcm", "share_of_atoms": 0.111, "formation_energy_eV_per_atom": -0.375, "structure_is_by_analogy": true}], "energy_above_that_mixture_meV_per_atom": 53}, "structure": {"cell": {"a": 8.15, "c": 3.396}, "sites": [["Zr", "3f", 0.3847, 0, 0], ["Zr", "3g", 0.7573, 0, 0.5], ["Fe", "1a", 0, 0, 0], ["In", "2d", "1/3", "2/3", 0.5]], "relaxed_in": "r²SCAN", "before_relaxation": {"source": "a calculated one from the Alexandria database", "space_group": "P-62m", "cell": {"a": 8.163, "c": 3.38}, "sites": [["Zr", "3f", 0.3838, 0, 0], ["Zr", "3g", 0.7586, 0, 0.5], ["Fe", "1a", 0, 0, 0], ["In", "2d", "1/3", "2/3", 0.5]]}}, "notes_on_the_results": {"notes": ["The formation energy is relative to ω-Zr (lower in r²SCAN than its usual form), ferromagnetic bcc Fe and tetragonal In.", "The relaxed crystal is itself among the listed phases, one built by analogy."]}, "run_times": {"relaxation_and_ground_state": ["The learned potential PET-OMat, first guess at the structure, which DFT may not use (9 atoms): 9 s on 4 vCPUs (AMD EPYC).", "r²SCAN single point, 6 runs (9 atoms): from 17 s (300 k-points, light settings) to 63 s (540 k-points, spin-polarised) on 4 vCPUs (AMD EPYC), summing to 4.0 min.", "r²SCAN single point, 10 runs (spin-polarised): from 29 s (18 atoms, 150 k-points, light settings) to 2.4 min (36 atoms, 144 k-points, light settings) on 16 vCPUs, summing to 8.8 min.", "r²SCAN relaxation, 2 runs (spin-polarised): 24 s (9 atoms, 275 k-points, 6 steps) and 67 s (18 atoms, 270 k-points, 4 steps) on 16 vCPUs (AMD EPYC).", "r²SCAN single point, 4 runs (9 atoms, spin-polarised, light settings): from 5.5 min (396 k-points) to 6.1 min (432 k-points) on 4 vCPUs (AMD EPYC), summing to 23 min.", "r²SCAN single point (18 atoms, 240 k-points, spin-polarised): 12 min on 16 vCPUs (AMD EPYC).", "r²SCAN relaxation (18 atoms, 240 k-points, spin-polarised, 5 steps): 9.8 min on 32 vCPUs (AMD EPYC).", "r²SCAN single point with band energies (18 atoms, 240 k-points, bands at 142 k-points, spin-polarised): 99 s on 16 vCPUs (AMD EPYC).", "Together these used 13 vCPU-hours."]}}